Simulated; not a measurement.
{"formula": "Sr0.875Ca0.125V3O7", "space_group": "Pnma", "property": "random alloy", "of": {"alloy": "Sr1-xCaxV3O7", "x": 0.125}, "method": {"name": "r²SCAN+U (U = 1 eV on V) on a special quasirandom cell of 88 atoms, at 0 K and without the entropy of mixing; the gap is HSE06's without spin–orbit coupling, from that cell's highest filled level to its lowest empty one", "program": "The DFT code, and icet 4.0 for the arrangement", "known_error": "In our tests on seven magnetic oxides of Ti or V, HSE06's gap was 0.9 to 2.2 eV wider than the measured one."}, "notes": ["The gap is that of one small arrangement, whose outermost levels may lie on a few atoms, so it can differ in a larger cell.", "In our tests two codes' mixing energies differed by up to 1.3 meV per atom, which here would be 0.13 eV in the interaction parameter.", "HSE06 can hold up the moments of an open d shell, and open a false gap in a compound that is really a metal, or make a real gap far too wide.", "r²SCAN+U can choose the wrong magnetic order for an end member, or give one to a crystal that really has none.", "The cell holds a single Ca atom, so it shows an isolated impurity and no clusters.", "The distances are means over each shared site's 7 nearest atoms.", "The formation energy is relative to fcc Sr (ferromagnetic in r²SCAN, unlike the real metal; the moments lower that metal by about 8 meV per Sr atom), fcc Ca, V's fitted energy and O₂'s fitted energy."], "caution": "Some of these results are doubtful; see the notes after them.", "values": {"band_gap_eV": 3.74, "mixing_energy_meV_per_atom": 1.1, "interaction_parameter_eV_per_shared_site": 0.116, "formation_energy_eV_per_atom": -2.715, "net_spin_moment_μB_per_atom": 0.0, "mean_sizes_of_spin_moments_in_atomic_spheres_μB": {"V": 0.7}, "density_g_per_cm3": 3.84, "volume_Å3_per_atom": 13.61, "volume_above_vegards_law_percent": -0.3, "mean_nearest_neighbour_distances_Å": {"Sr–O": 2.56, "Ca–O": 2.46}}, "structure": {"cell": {"a": 10.841, "b": 10.462, "c": 5.279}, "sites": [[{"Sr": 0.875, "Ca": 0.125}, "4c", 0.0738, 0.25, 0.2198], ["V", "4c", 0.293, 0.25, 0.7254], ["V", "8d", 0.1891, 0.518, 0.7306], ["O", "4c", 0.4427, 0.25, 0.7165], ["O", "8d", 0.0442, 0.5531, 0.7413], ["O", "8d", 0.2268, 0.1201, 0.4915], ["O", "8d", 0.231, 0.1203, 0.9649]], "relaxed_in": "r²SCAN+U", "starting_structure": "one between the relaxed SrV3O7 and CaV3O7, both begun in the structure of SrV3O7, which is a calculated one from the Materials Project"}, "ground_state": {"method": "r²SCAN+U", "program": "dft", "energy_above_hull_meV_per_atom": 10}, "notes_on_the_results": {"notes": ["Among measured and predicted phases the hull is of Sr2V3O9 (Cc), V3O5 (P-1), CaV2O5 (Pmmn) and V5O9 (P-1), and lies 9 meV per atom below the end members in this structure, from which the mixing energy is taken.", "The cell's spins were started in the antiferromagnetic order that was found for SrV3O7, with its ions' orbitals filled as in the end members. No other start was tried, so a lower state may exist, and a real alloy's spins may be disordered. The mixing energy is taken from each end member's own lowest state, which for CaV3O7 is antiferromagnetic.", "A U can give moments to a compound with one d electron that really has none, as it does the metal SrVO₃, and VO₂, whose ions really pair. An end member here has similarly small moments, so the alloy's values may share that doubt.", "The structure is the supercell's average, in SrV3O7's symmetry, and the atoms lie up to 0.17 Å from its sites. A learned potential took the relaxation's first steps, and DFT finished it."]}, "run_times": {"this_property": ["The learned potential PET-OMat, first guess at the structure, which DFT may not use, 2 runs (44 atoms): 16 to 18 s each on 4 vCPUs (AMD EPYC).", "r²SCAN+U single point, 59 runs (spin-polarised): from 9 s (44 atoms, 16 k-points, light settings) to 55 s (44 atoms, 72 k-points) on 16 vCPUs (AMD EPYC), summing to 18 min.", "r²SCAN+U single point, 3 runs (44 atoms, light settings): from 14 s (16 k-points) to 18 s (8 k-points, spin-polarised) on 4 vCPUs (AMD EPYC), summing to 47 s.", "r²SCAN+U search for the lowest filling of the orbitals, 6 runs (44 atoms, 4 k-points, spin-polarised, light settings): 18 s to 3.2 min each on 4 vCPUs, summing to 9.5 min.", "r²SCAN+U relaxation, 5 runs (44 atoms, spin-polarised): from 21 s (12 k-points, 6 steps) to 46 s (16 k-points, 7 steps) on 16 vCPUs (AMD EPYC), summing to 2.7 min.", "r²SCAN+U single point with band energies, 2 runs (44 atoms, 72 k-points, spin-polarised): 57 s (bands at 31 k-points) and 86 s (bands at 70 k-points) on 16 vCPUs (AMD EPYC).", "r²SCAN+U single point, 64 runs (spin-polarised): from 14 s (44 atoms, 24 k-points, light settings) to 8.1 min (88 atoms, 36 k-points) on 16 vCPUs, summing to 44 min.", "r²SCAN+U single point, 3 runs (44 atoms, light settings): from 65 s (24 k-points) to 77 s (8 k-points, spin-polarised) on 4 vCPUs (Intel Xeon), summing to 3.5 min.", "r²SCAN+U relaxation, 6 runs (spin-polarised): from 28 s (44 atoms, 12 k-points, 5 steps) to 9.2 min (88 atoms, 12 k-points, 7 steps) on 16 vCPUs (Intel Xeon), summing to 13 min.", "r²SCAN+U single point with band energies, 4 runs (spin-polarised): from 69 s (44 atoms, 72 k-points, bands at 21 k-points) to 12 min (88 atoms, 36 k-points, bands at 46 k-points) on 16 vCPUs (Intel Xeon), summing to 27 min.", "The learned potential PET-OMat, relaxations of the shaken end members, with the choice of their supercell (88 atoms): 3.2 min on 4 vCPUs (AMD EPYC).", "icet and the learned potential PET-OMat, search for a special quasirandom structure, and its relaxation to start DFT from (88 atoms): 3.5 min on 4 vCPUs (AMD EPYC).", "HSE06 single point with band energies (88 atoms, 8 k-points, bands at 1 k-point, spin-polarised): 5.9 min on 32 vCPUs (Intel Xeon).", "Together these used 33 vCPU-hours.", "Its runs, timed or not, include those on its pure end members."]}}